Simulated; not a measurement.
{"formula": "Ca2(SO4)2·H2O", "space_group": "C2", "property": "electric field gradients and quadrupole couplings", "method": {"name": "r²SCAN", "program": "dft", "known_error": "In our tests on 74 crystals, 83 quadrupole couplings of various elements lay typically 10% from the measured ones, and within 25% four times in five, though small ones can be far off."}, "notes": ["The gradients are for atoms at rest. Vzz is the tensor's principal value of largest size. A coupling is the size of eQVzz/h, for the isotope's tabulated quadrupole moment Q (Stone, IAEA, INDC(NDS)-0833, 2021). A site's number counts its element's sites in the structure's order.", "Our tests had no ²H. Where water or a CH₃, NH₃ or NH₄ group turns, a measured coupling is an average, and can be far smaller.", "The remaining notes are on the crystal's structure and ground state.", "The gap in r²SCAN is typically 20 to 30% too narrow, by our tests."], "values": {"sites": {"Ca1": {"Vzz_1e21_V_per_m2": 2.63, "asymmetry": 0.35, "isotope": "43Ca", "quadrupole_coupling_size_MHz": 2.59, "highest_NQR_line_MHz": 0.548}, "Ca2": {"Vzz_1e21_V_per_m2": -2.46, "asymmetry": 0.22, "isotope": "43Ca", "quadrupole_coupling_size_MHz": 2.42, "highest_NQR_line_MHz": 0.517}, "Ca3": {"Vzz_1e21_V_per_m2": 2.49, "asymmetry": 0.25, "isotope": "43Ca", "quadrupole_coupling_size_MHz": 2.46, "highest_NQR_line_MHz": 0.524}, "Ca4": {"Vzz_1e21_V_per_m2": -1.82, "asymmetry": 0.26, "isotope": "43Ca", "quadrupole_coupling_size_MHz": 1.79, "highest_NQR_line_MHz": 0.381}, "H1": {"Vzz_1e21_V_per_m2": 4.21, "asymmetry": 0.12, "isotope": "2H", "quadrupole_coupling_size_MHz": 0.291, "highest_NQR_line_MHz": 0.227}, "H2": {"Vzz_1e21_V_per_m2": 4.0, "asymmetry": 0.13, "isotope": "2H", "quadrupole_coupling_size_MHz": 0.276, "highest_NQR_line_MHz": 0.216}, "H3": {"Vzz_1e21_V_per_m2": 4.05, "asymmetry": 0.12, "isotope": "2H", "quadrupole_coupling_size_MHz": 0.28, "highest_NQR_line_MHz": 0.219}, "S1": {"Vzz_1e21_V_per_m2": -0.62, "asymmetry": 0.69, "isotope": "33S", "quadrupole_coupling_size_MHz": 1.05, "highest_NQR_line_MHz": 0.564}, "S2": {"Vzz_1e21_V_per_m2": 0.68, "asymmetry": 0.39, "isotope": "33S", "quadrupole_coupling_size_MHz": 1.13, "highest_NQR_line_MHz": 0.581}, "S3": {"Vzz_1e21_V_per_m2": 0.67, "asymmetry": 0.21, "isotope": "33S", "quadrupole_coupling_size_MHz": 1.12, "highest_NQR_line_MHz": 0.566}, "O1": {"Vzz_1e21_V_per_m2": -15.7, "asymmetry": 0.73, "Vzz_axis": "at 90° to the line to its nearest atom, an H", "isotope": "17O", "quadrupole_coupling_size_MHz": 9.71, "highest_NQR_line_MHz": 2.68}, "O2": {"Vzz_1e21_V_per_m2": 13.3, "asymmetry": 0.08, "Vzz_axis": "towards a neighbouring S", "isotope": "17O", "quadrupole_coupling_size_MHz": 8.24, "highest_NQR_line_MHz": 2.47}, "O3": {"Vzz_1e21_V_per_m2": 13.2, "asymmetry": 0.14, "Vzz_axis": "towards a neighbouring S", "isotope": "17O", "quadrupole_coupling_size_MHz": 8.19, "highest_NQR_line_MHz": 2.45}, "O4": {"Vzz_1e21_V_per_m2": 13.3, "asymmetry": 0.08, "Vzz_axis": "towards a neighbouring S", "isotope": "17O", "quadrupole_coupling_size_MHz": 8.25, "highest_NQR_line_MHz": 2.47}, "O5": {"Vzz_1e21_V_per_m2": 13.1, "asymmetry": 0.06, "Vzz_axis": "towards a neighbouring S", "isotope": "17O", "quadrupole_coupling_size_MHz": 8.1, "highest_NQR_line_MHz": 2.43}, "O6": {"Vzz_1e21_V_per_m2": 13.3, "asymmetry": 0.04, "Vzz_axis": "towards a neighbouring S", "isotope": "17O", "quadrupole_coupling_size_MHz": 8.24, "highest_NQR_line_MHz": 2.47}, "O7": {"Vzz_1e21_V_per_m2": 13.3, "asymmetry": 0.07, "Vzz_axis": "towards a neighbouring S", "isotope": "17O", "quadrupole_coupling_size_MHz": 8.21, "highest_NQR_line_MHz": 2.46}, "O8": {"Vzz_1e21_V_per_m2": 13.3, "asymmetry": 0.1, "Vzz_axis": "towards a neighbouring S", "isotope": "17O", "quadrupole_coupling_size_MHz": 8.24, "highest_NQR_line_MHz": 2.47}, "O9": {"Vzz_1e21_V_per_m2": 13.1, "asymmetry": 0.07, "Vzz_axis": "towards a neighbouring S", "isotope": "17O", "quadrupole_coupling_size_MHz": 8.13, "highest_NQR_line_MHz": 2.44}, "O10": {"Vzz_1e21_V_per_m2": -15.2, "asymmetry": 0.76, "Vzz_axis": "at 89° to the line to its nearest atom, an H", "isotope": "17O", "quadrupole_coupling_size_MHz": 9.43, "highest_NQR_line_MHz": 2.6}, "O11": {"Vzz_1e21_V_per_m2": 13.2, "asymmetry": 0.07, "Vzz_axis": "towards a neighbouring S", "isotope": "17O", "quadrupole_coupling_size_MHz": 8.18, "highest_NQR_line_MHz": 2.45}, "O12": {"Vzz_1e21_V_per_m2": 13.2, "asymmetry": 0.07, "Vzz_axis": "towards a neighbouring S", "isotope": "17O", "quadrupole_coupling_size_MHz": 8.18, "highest_NQR_line_MHz": 2.45}, "O13": {"Vzz_1e21_V_per_m2": 13.1, "asymmetry": 0.07, "Vzz_axis": "towards a neighbouring S", "isotope": "17O", "quadrupole_coupling_size_MHz": 8.14, "highest_NQR_line_MHz": 2.44}, "O14": {"Vzz_1e21_V_per_m2": 13.2, "asymmetry": 0.09, "Vzz_axis": "towards a neighbouring S", "isotope": "17O", "quadrupole_coupling_size_MHz": 8.2, "highest_NQR_line_MHz": 2.46}}}, "structure": {"cell": {"a": 17.467, "b": 6.92, "c": 12.016, "beta": 133.63}, "sites": [["Ca", "2a", 0, 0, 0], ["Ca", "2b", 0, 0.5063, 0.5], ["Ca", "4c", 0.1622, 0.1624, 0.8789], ["Ca", "4c", 0.1645, 0.7088, 0.4004], ["H", "4c", 0.0283, 0.4259, 0.9716], ["H", "4c", 0.2363, 0.8764, 0.7885], ["H", "4c", 0.1752, 0.0159, 0.6497], ["S", "4c", 0.0795, 0.6703, 0.8544], ["S", "4c", 0.0862, 0.1907, 0.3626], ["S", "4c", 0.2473, 0.5053, 0.748], ["O", "2a", 0, 0.342, 0], ["O", "4c", 0.0113, 0.6754, 0.6851], ["O", "4c", 0.0089, 0.7161, 0.8788], ["O", "4c", 0.0127, 0.11, 0.2056], ["O", "4c", 0.0218, 0.2451, 0.3952], ["O", "4c", 0.1279, 0.4794, 0.9197], ["O", "4c", 0.1476, 0.3553, 0.3801], ["O", "4c", 0.1653, 0.8145, 0.9303], ["O", "4c", 0.1658, 0.0404, 0.4747], ["O", "4c", 0.1925, 0.9911, 0.7441], ["O", "4c", 0.1704, 0.3893, 0.7341], ["O", "4c", 0.1791, 0.8809, 0.2421], ["O", "4c", 0.1875, 0.127, 0.1122], ["O", "4c", 0.1836, 0.6282, 0.6085]], "relaxed_in": "r²SCAN", "starting_structure": "a measured one from the Crystallography Open Database"}, "ground_state": {"method": "r²SCAN", "program": "dft", "energy_above_hull_meV_per_atom": 9, "magnetic_order": "none"}, "notes_on_the_results": {"notes": ["By Löwdin's projections, O1's p orbital along the axis of Vzz holds 1.95 electrons, and the two across it 1.55 each on average; O10's p orbital along the axis of Vzz holds 1.95 electrons, and the two across it 1.56 each on average; O4's p orbital along the axis of Vzz holds 1.45 electrons, and the two across it 1.78 each on average. These counts move charge from anions to cations, so they compare only between sites with like neighbours, and to about 0.03 electron. In our tests such counts followed large changes of a gradient, but not always those of about 10%."]}, "run_times": {"this_property": ["r²SCAN single point with electric field gradients (45 atoms, 81 k-points): 16 s on 16 vCPUs (AMD EPYC).", "r²SCAN single point (45 atoms, 81 k-points): 26 s on 16 vCPUs (AMD EPYC).", "Together these used 11 vCPU-minutes."]}}